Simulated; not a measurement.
{"formula": "Cu2SnTe3", "space_group": "Imm2", "property": "vacancy", "of": {"defect": "Cu vacancy", "charge": 0}, "method": {"name": "r²SCAN+rVV10 supercell, relaxed in a fixed cell", "program": "dft", "known_error": "In 25 pure metals the vacancy's energy was 0.3 eV from the measured one on average and up to 1.1 eV off; no alloy or metallic compound was checked, and of magnetic compounds only two oxides, whose O vacancies were 0.3 and 0.9 eV too high."}, "notes": ["It is in a supercell of 48 atoms that repeats every 10.6 Å.", "In the compound the chemical potential of Cu is at most its element's, and wherever it is lower, the vacancy costs less by as much.", "The values leave out spin–orbit coupling.", "The remaining notes are on the crystal's structure and ground state.", "r²SCAN+rVV10 puts Cu's and Ag's filled d levels too high, so such a compound's gap is typically 0.6 to 1.1 eV too narrow, and can close."], "structure": {"cell": {"a": 4.338, "b": 12.914, "c": 6.046}, "sites": [["Cu", "4d", 0, 0.3299, 0], ["Sn", "2a", 0, 0, 0.0269], ["Te", "2b", 0, 0.5, 0.2203], ["Te", "4d", 0, 0.1801, 0.2777]], "relaxed_in": "r²SCAN+rVV10", "starting_structure": "a calculated one from the Materials Project"}, "values": {"formation_energy_with_its_atom_put_in_its_element_eV": 0.17, "the_same_with_no_atom_moved_eV": 0.3, "element_as": "fcc Cu (space group Fm-3m)", "change_of_net_moment_muB": 0.0}, "ground_state": {"method": "r²SCAN+rVV10", "program": "dft", "energy_above_hull_meV_per_atom": 18, "magnetic_order": "none"}, "notes_on_the_results": {"notes": ["Relaxing moves the nearest atoms: 4 Te by 0.12 Å inwards on average.", "A learned potential (PET-OMat) gave DFT its first guess, and found no other low minimum by pushing the atoms around this vacancy."]}, "run_times": {"this_property": ["The learned potential PET-OMat, relaxations of a supercell with a vacancy (47 atoms, 1 defect position): 31 s on 16 vCPUs (AMD EPYC).", "r²SCAN+rVV10 relaxation in a fixed cell, 2 runs (16 k-points): 61 s (48 atoms, 5 steps) and 85 s (47 atoms, 6 steps) on 16 vCPUs (AMD EPYC).", "r²SCAN+rVV10 single point, 5 runs: from 16 s (6 atoms, 1,024 k-points) to 3.3 min (47 atoms, 128 k-points) on 16 vCPUs (AMD EPYC), summing to 7.8 min.", "r²SCAN+rVV10 single point (6 atoms, 128 k-points): 14 s on 4 vCPUs (AMD EPYC).", "Together these used 2.9 vCPU-hours.", "Its runs, timed or not, include those on the perfect crystal, but not any shared ones behind its element's energy."]}}